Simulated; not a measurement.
{"formula": "Ba2SrPbS4", "space_group": "Imma", "property": "refractive index and optical absorption", "method": {"name": "r²SCAN+rVV10 by independent particles, moved to HSE06's gap, without excitons, local fields, phonons or spin–orbit coupling", "program": "dft", "known_error": "In our tests on 54 crystals with direct gaps over 1.2 eV, it missed the refractive index measured below the gap by 3% on average, while Abbe numbers were about a quarter too high, and absorption near the edge was often only half the measured."}, "notes": ["If p, d or f levels of Pb form a band edge, spin–orbit coupling mixes them, which can brighten a weak or forbidden transition, though not one that parity forbids, and can shrink the spread between polarisations.", "The onsets share the error of HSE06's gap. In our tests on 150 semiconductors to which it gave 1 to 4 eV, HSE06 missed the measured gap by 0.3 eV on average, and was up to about 1 eV too narrow in ionic ones.", "Coordinates of k are in the reciprocal axes of the conventional cell.", "The remaining notes are on the crystal's structure and ground state.", "The gap in r²SCAN+rVV10 is typically 20 to 30% too narrow, by our tests."], "caution": "Some of these results are doubtful; see the notes after them.", "values": {"refractive_index_at_long_wavelengths": 2.36, "electronic_permittivity": 5.55, "refractive_index_at_589_nm": 2.51, "refractive_index_at_589_nm_by_polarisation": {"along a": 2.49, "along b": 2.53, "along c": 2.5}, "birefringence_at_long_wavelengths": 0.024, "birefringence_at_589_nm": 0.035, "abbe_number": 12, "onset_of_direct_absorption_at_1_per_μm_eV": 3.31, "onset_above_band_gap_eV": 0.42, "onset_of_direct_absorption_at_10_per_μm_eV": 3.83, "direct_absorption_at_589_nm_per_μm": 0, "efficiency_of_an_ideal_solar_cell_0.5_μm_thick_by_direct_absorption_percent": 1.9}, "structure": {"cell": {"a": 8.735, "b": 8.765, "c": 12.369}, "sites": [["Ba", "4a", 0, 0, 0], ["Ba", "4c", 0.25, 0.25, 0.25], ["Sr", "4d", 0.25, 0.25, 0.75], ["Pb", "4b", 0, 0, 0.5], ["S", "8h", 0, 0.0098, 0.7459], ["S", "8i", 0.2422, 0.25, 0.505]], "relaxed_in": "r²SCAN+rVV10", "starting_structure": "a calculated one from the Alexandria database"}, "ground_state": {"method": "r²SCAN+rVV10", "program": "dft", "energy_above_hull_meV_per_atom": 18, "magnetic_order": "none"}, "notes_on_the_results": {"notes": ["Every transition is moved up by 0.41 eV, which makes the least direct gap 3.20 eV, as in HSE06. The band gap in HSE06 is 2.90 eV, and without phonons nothing is absorbed between the two.", "The transition across r²SCAN+rVV10's least direct gap, at the zone-boundary point k = (0.5, 0, 0.5), is weak: its Kane energy 2|p|²/m is 0.64 eV, as a mean over polarisations (1.8 along a, 0.00 along b and 0.13 along c). That is summed over the 2 transitions within about 0.03 eV of the lowest. The first transition at that point whose mean Kane energy is 1 eV or more lies 0.68 eV higher.", "Some polarisation reaches 1 per μm at 3.23 eV, and at 3.54 eV all of them do, a spread of 0.31 eV. By axis, it is first reached at 3.23 eV along a, 3.38 eV along b and 3.54 eV along c.", "Up to 10 eV, the mean ε₂, smoothed by 0.1 eV, has a peak of 11 at 4.7 eV.", "Sunlight (AM1.5G) offers 2.5 mA/cm² above the band gap of 2.90 eV, of which a film 500 nm thick on a mirror, with no reflection at its front, absorbs 0.8 by direct transitions. With only the radiative loss of a perfect absorber with that gap, a film's efficiency would be 1.9%. With so indirect a gap a real film also absorbs with a phonon's help, as silicon does, and could be far more efficient.", "Spin–orbit coupling, which is left out, narrows the least direct gap by 0.37 eV, and may move the onsets by as much. A solar cell's efficiency could be far from this one."]}, "run_times": {"this_property": ["HSE06 single point with band energies (16 atoms, 3×3×3 k-mesh, bands at 6 k-points): 35 s on 16 vCPUs (Intel Xeon).", "r²SCAN+rVV10 single point with independent-particle optics (16 atoms, 48 k-points, 182 bands, k·p interpolation between the k-points): 96 s on 4 vCPUs (Intel Xeon).", "r²SCAN+rVV10 single point with independent-particle optics (16 atoms, 48 k-points, 1 k-point for the optics, 66 empty bands): 41 s on 4 vCPUs (Intel Xeon).", "Together these used 18 vCPU-minutes."]}}